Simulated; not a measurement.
{"formula": "Ti5NbRu6", "space_group": "Immm", "property": "optical response and colour of a metal", "method": {"name": "r²SCAN", "program": "dft", "known_error": "In our tests on 21 metals, its reflectance near 633 nm missed the measured one by 4 percentage points in the median, but by 19 to 28 in copper, TiN and AuAl₂, and in an earlier test by 38 in VN."}, "notes": ["The spectrum is that of independent particles, without local fields or spin–orbit coupling. The free electrons' damping isn't calculated, but taken as 0.1 eV. The transitions between bands are smeared by 0.1 eV, and their lifetimes, which would smooth peaks and dips, are left out.", "A reflectance is a flat surface's at normal incidence, and the colour is that of its mirror reflection in daylight. They and ε are means over polarisations. The film is free-standing and has that mean ε, and the sunlight is AM1.5G. The sphere is far smaller than the wavelength, and a value for a range is a mean over photon energy.", "The lowest plasmon is taken as the first energy at which ε₁ rises through zero with an ε₂ under 2, or under 5 if that zero is sharp. The strongest peak of energy loss can lie far higher. Over 8 eV ε₁ often grazes zero, so the plasmon can be many eV wide, and another zero could have counted. Its energy hasn't been tested against measurement."], "structure": {"cell": {"a": 4.358, "b": 6.164, "c": 13.073}, "sites": [["Ti", "2a", 0, 0, 0], ["Ti", "4i", 0, 0, 0.3318], ["Ti", "4j", 0.5, 0, 0.1671], ["Nb", "2d", 0.5, 0, 0.5], ["Ru", "4h", 0, 0.2528, 0.5], ["Ru", "8l", 0, 0.2487, 0.1674]], "relaxed_in": "r²SCAN", "starting_structure": "a calculated one from the Alexandria database"}, "values": {"unscreened_plasma_energy_of_free_electrons_eV": 4.4, "least_unscreened_plasma_energy_over_polarisations_eV": 4.18, "polarisation_of_plasmon_and_onset": "none, as they are those of the mean ε", "lowest_plasmon_eV": 10.81, "interband_onset_eV": null, "reflectance_percent": {"450 nm": 64, "550 nm": 59, "633 nm": 58, "650 nm": 57}, "permittivity_at_633_nm": {"ε1": 25, "ε2": 34}, "interband_ε2": {"0.5 eV": 24, "0.75 eV": 31, "1 eV": 22, "1.25 eV": 18, "1.5 eV": 21, "2 eV": 35, "3 eV": 29, "5 eV": 15}, "colour_CIELAB": {"L*": 81, "a*": 1, "b*": -4, "C*": 4}, "sunlight_absorbed_by_an_opaque_piece_percent": 43, "daylight_through_a_10_nm_film_percent": 10, "width_of_hyperbolic_range_eV": 0.0, "absorption_of_a_small_sphere_in_water_um2_per_um3": {"400 to 700 nm": 6.3, "700 to 1350 nm": 3.4}, "mean_interband_ε2_from_800_to_2500_nm": 24}, "ground_state": {"method": "r²SCAN", "program": "dft", "energy_above_hull_meV_per_atom": 3, "magnetic_order": "none"}, "notes_on_the_results": {"notes": ["The free electrons' plasma energy is 4.40 eV (4.2 along a, 4.6 along b and 4.4 along c). The mean ε₁ first rises through zero at 0.85 eV, but with an ε₂ of 30 that is too damped to count as a plasmon. The lowest zero that is sharp, or has little loss, is the plasmon at 10.81 eV.", "Up to 8 eV, the mean ε₂ of the transitions between bands has a local peak of 44 at 2.6 eV. It is already over 1 at 0.3 eV, the lowest energy that is looked at, so no onset is given. A clear window, in which it stays under 1 just above the plasmon, is looked for only where the plasmon lies under 5 eV.", "Between 0.5 and 5 eV, a small sphere of it in water absorbs with its most prominent peak at 1.08 eV, where its cross-section for each volume is 3.9 μm² per μm³ and ε is 9.4 + 22i for the polarisation that absorbs most. By 5 eV that cross-section has risen further, to 28. The sphere's plasmon needs ε₁ near −3.5 and a small ε₂."]}, "run_times": {"this_property": ["r²SCAN single point with independent-particle optics (12 atoms, 320 k-points, 160-point k-mesh for the optics, 200 bands, k·p interpolation between the k-points): 5.0 min on 4 vCPUs (AMD EPYC)."]}}